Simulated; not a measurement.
{"formula": "SrCuZn2", "space_group": "R3m", "property": "plasma frequency and Fermi velocity", "method": {"name": "r²SCAN", "program": "The DFT code and BoltzTraP2 26.3.1", "known_error": "In our tests on 28 metals, its plasma frequencies missed the measured ones by 13% in the median and were mostly too high, most of all in the magnets Fe and FeSn, at 1.7 and 2.6 times the measured."}, "notes": ["BoltzTraP2 interpolated the bands from 264 irreducible k-points. The sums over the Fermi surface are at 300 K, without spin–orbit coupling. The plasma frequency is Drude's, unscreened. All electrons are taken to have one mean free path λ, which isn't calculated. Correlations that make electrons heavier are left out."], "values": {"plasma_frequency_eV": 5.88, "rms_fermi_velocity_1e5_m_per_s": 8.44, "resistivity_times_mean_free_path_1e-16_ohm_m2": 13.0, "lowest_plasma_frequency_eV": 3.4, "highest_plasma_frequency_eV": 6.79, "resistivity_times_mean_free_path_along_best_axis_1e-16_ohm_m2": 10.2, "resistivity_times_mean_free_path_along_worst_axis_1e-16_ohm_m2": 28.5}, "structure": {"cell": {"a": 4.295, "c": 16.25}, "sites": [["Sr", "3a", 0, 0, 0], ["Cu", "3a", 0, 0, 0.1884], ["Zn", "3a", 0, 0, 0.5096], ["Zn", "3a", 0, 0, 0.8102]], "relaxed_in": "r²SCAN", "starting_structure": "a calculated one from the Alexandria database"}, "ground_state": {"method": "r²SCAN", "program": "dft", "energy_above_hull_meV_per_atom": 0, "magnetic_order": "none"}, "notes_on_the_results": {"notes": ["The plasma frequency is 6.79 eV in the ab plane and 3.40 along c, with a root mean square of 5.88. On their own k-mesh, these sums have 0.40 states per eV and atom at the Fermi level.", "The resistivity times λ is 10.2 × 10⁻¹⁶ Ω m² in the ab plane and 28.5 along c, with a harmonic mean of 13.0."]}, "run_times": {"this_property": ["r²SCAN single point with band energies, 3 runs (4 atoms, 675 k-points): from 17 s (bands at 111 k-points) to 36 s (bands at 264 k-points) on 4 vCPUs (AMD EPYC), summing to 77 s.", "BoltzTraP2, band interpolation and Boltzmann transport, 2 runs (4 atoms, 3 bands): 8 s (111 irreducible k-points) and 9 s (264 irreducible k-points) on 4 vCPUs (AMD EPYC).", "Together these used 6.3 vCPU-minutes."]}}